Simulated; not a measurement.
{"formula": "TmZrSb", "space_group": "I4/mmm", "property": "magnetic moments under pressure", "method": {"name": "r²SCAN, from cells of slightly less and more volume with the shape and atoms relaxed, at 0 K", "program": "our DFT code", "known_error": "In our tests of r²SCAN on three strongly magnetic metals, the net moment's fall with pressure was within 12% of the measured one in two of them, but three times too small in YFe₂, and in 29 crystals whose d ln m/d ln V was 1 or more, another meta-GGA found no magnetic order in half, and typically differed by a factor of two in the rest; none of those tests used our PAW files with 4f in the core."}, "notes": ["Those differ slightly, which adds to the error of any difference between the runs, and can by itself fail a check.", "The values leave out spin–orbit coupling.", "The remaining notes are on the crystal's structure and ground state.", "Tm is calculated as trivalent, with its 4f electrons held in the core, so their moment and levels are left out. Its PAW file is pslibrary's, regenerated with an added f projector that was set by agreement with VASP.", "The ground state's values with spin–orbit coupling are our DFT code's without it, plus the changes that VASP finds in r²SCAN, since our DFT code can't add it with our PAW files that hold 4f electrons in the core."], "caution": "Some of these results are doubtful; see the notes after them.", "values": {"log_moment_slope_with_log_volume": null, "hydrostatic_bulk_modulus_GPa": 84.0}, "structure": {"cell": {"a": 4.247, "c": 16.414}, "sites": [["Tm", "4e", 0, 0, 0.1758], ["Zr", "4c", 0, 0.5, 0], ["Sb", "4e", 0, 0, 0.3648]], "relaxed_in": "r²SCAN", "starting_structure": "a calculated one from the Materials Project"}, "ground_state": {"method": "r²SCAN", "program": "our DFT code", "energy_above_hull_meV_per_atom": 0, "magnetic_order_without_4f_moments": "ferromagnetic", "kind_of_order_is_decided_in_this_method": false}, "notes_on_the_results": {"notes": ["With 2% less and more volume (steps of 0.02 in ln V), and the shape and atoms relaxed, in the same magnetic order, the pressure changes by +1.81 and −1.55 GPa, which is a bulk modulus of 84.0 GPa. Each 1% of volume changes a by 0.37% and c by 0.26%.", "The integral of the spin density's size, which is 0.06 μB per atom, changes by −15.64% when squeezed and by +29.39% when stretched. Those make no single slope, as where the spin state changes. The squeezed side alone gives a d ln m/d ln V of 7.82 and the stretched side 14.70, and neither counts as a result.", "The remaining notes are on the crystal's structure and ground state.", "The magnetic order is undecided, since the lowest states are too close to rank with confidence. DFT often gives a metal weak moments, outside its 4f shells, that the real one lacks, so this one's may not be real."]}, "run_times": {"this_property": ["Our DFT code, r²SCAN relaxation in a fixed cell (6 atoms, 576 k-points, spin-polarised, 4 steps): 73 s on 16 vCPUs (AMD EPYC).", "Our DFT code, r²SCAN relaxation in a fixed cell, 4 runs (6 atoms, 576 k-points, spin-polarised): from 17 s (2 steps) to 36 s (4 steps) on 16 vCPUs (AMD EPYC), summing to 1.8 min.", "Together these used 49 vCPU-minutes."]}}